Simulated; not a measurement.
{"formula": "C4H5CdN2O4P", "space_group": "P2_1/c", "property": "electric field gradients and quadrupole couplings", "method": {"name": "r²SCAN+rVV10", "program": "dft", "known_error": "In our tests on 74 crystals, 83 quadrupole couplings of various elements lay typically 10% from the measured ones, and within 25% four times in five, though small ones can be far off."}, "notes": ["The gradients are for atoms at rest. Vzz is the tensor's principal value of largest size. A coupling is the size of eQVzz/h, for the isotope's tabulated quadrupole moment Q (Stone, IAEA, INDC(NDS)-0833, 2021). A site's number counts its element's sites in the structure's order.", "Our tests had no ²H, and no ¹⁴N in a molecule. Where water or a CH₃, NH₃ or NH₄ group turns, a measured coupling is an average, and can be far smaller.", "The remaining notes are on the crystal's structure and ground state.", "The gap in r²SCAN+rVV10 is typically 20 to 30% too narrow, by our tests."], "caution": "Some of these results are doubtful; see the notes after them.", "structure": {"cell": {"a": 12.379, "b": 5.455, "c": 10.721, "beta": 93.21}, "sites": [["Cd", "4e", 0.1088, 0.0939, 0.2197], ["C", "4e", 0.2689, 0.7308, 0.3799], ["C", "4e", 0.3669, 0.0276, 0.2842], ["C", "4e", 0.3656, 0.6388, 0.4352], ["C", "4e", 0.4611, 0.5608, 0.8439], ["P", "4e", 0.137, 0.6052, 0.4158], ["O", "4e", 0.0564, 0.7427, 0.3276], ["O", "4e", 0.1266, 0.6605, 0.5534], ["O", "4e", 0.1408, 0.1686, 0.8906], ["O", "4e", 0.2037, 0.118, 0.6065], ["N", "4e", 0.2718, 0.577, 0.8028], ["N", "4e", 0.4611, 0.7423, 0.418], ["H", "4e", 0.1724, 0.5481, 0.1026], ["H", "4e", 0.1849, 0.1837, 0.5219], ["H", "4e", 0.3666, 0.0223, 0.9948], ["H", "4e", 0.3656, 0.1831, 0.2213], ["H", "4e", 0.4615, 0.5278, 0.1679]], "relaxed_in": "r²SCAN+rVV10", "starting_structure": "a measured one from the Crystallography Open Database"}, "values": {"sites": {"Cd": {"Vzz_1e21_V_per_m2": 4.47, "asymmetry": 0.81}, "C1": {"Vzz_1e21_V_per_m2": 3.2, "asymmetry": 0.76}, "C2": {"Vzz_1e21_V_per_m2": 3.12, "asymmetry": 0.73}, "C3": {"Vzz_1e21_V_per_m2": 3.3, "asymmetry": 0.63}, "C4": {"Vzz_1e21_V_per_m2": 2.99, "asymmetry": 0.55}, "P": {"Vzz_1e21_V_per_m2": 1.74, "asymmetry": 0.45}, "O1": {"Vzz_1e21_V_per_m2": 7.69, "asymmetry": 0.87, "isotope": "17O", "quadrupole_coupling_size_MHz": 4.76, "highest_NQR_line_MHz": 1.29}, "O2": {"Vzz_1e21_V_per_m2": 7.93, "asymmetry": 0.37, "isotope": "17O", "quadrupole_coupling_size_MHz": 4.91, "highest_NQR_line_MHz": 1.43}, "O3": {"Vzz_1e21_V_per_m2": 7.99, "asymmetry": 0.28, "isotope": "17O", "quadrupole_coupling_size_MHz": 4.94, "highest_NQR_line_MHz": 1.46}, "O4": {"Vzz_1e21_V_per_m2": -11.2, "asymmetry": 0.86, "isotope": "17O", "quadrupole_coupling_size_MHz": 6.96, "highest_NQR_line_MHz": 1.88}, "N1": {"Vzz_1e21_V_per_m2": -8.78, "asymmetry": 0.41, "Vzz_axis": "at 59° to its shortest bond (to C)", "isotope": "14N", "quadrupole_coupling_size_MHz": 4.34, "highest_NQR_line_MHz": 3.7}, "N2": {"Vzz_1e21_V_per_m2": -10.7, "asymmetry": 0.49, "Vzz_axis": "at 58° to its shortest bond (to C)", "isotope": "14N", "quadrupole_coupling_size_MHz": 5.28, "highest_NQR_line_MHz": 4.61}, "H1": {"Vzz_1e21_V_per_m2": 3.26, "asymmetry": 0.12, "isotope": "2H", "quadrupole_coupling_size_MHz": 0.225, "highest_NQR_line_MHz": 0.176}, "H2": {"Vzz_1e21_V_per_m2": 3.03, "asymmetry": 0.14, "isotope": "2H", "quadrupole_coupling_size_MHz": 0.21, "highest_NQR_line_MHz": 0.165}, "H3": {"Vzz_1e21_V_per_m2": 2.74, "asymmetry": 0.05, "isotope": "2H", "quadrupole_coupling_size_MHz": 0.189, "highest_NQR_line_MHz": 0.144}, "H4": {"Vzz_1e21_V_per_m2": 2.78, "asymmetry": 0.07, "isotope": "2H", "quadrupole_coupling_size_MHz": 0.192, "highest_NQR_line_MHz": 0.147}, "H5": {"Vzz_1e21_V_per_m2": 2.79, "asymmetry": 0.07, "isotope": "2H", "quadrupole_coupling_size_MHz": 0.193, "highest_NQR_line_MHz": 0.148}}}, "ground_state": {"method": "r²SCAN+rVV10", "program": "dft", "energy_above_hull_meV_per_atom": 209, "magnetic_order": "none"}, "notes_on_the_results": {"notes": ["By Löwdin's projections, N1's p orbital along the axis of Vzz holds 1.60 electrons, and the two across it 1.15 each on average; N2's p orbital along the axis of Vzz holds 1.62 electrons, and the two across it 1.11 each on average. These counts move charge from anions to cations, so they compare only between sites with like neighbours, and to about 0.03 electron. In our tests such counts followed large changes of a gradient, but not always those of about 10%.", "Where the asymmetry is near 1, Vzz's sign and axis say little."]}, "run_times": {"this_property": ["r²SCAN+rVV10 single point with electric field gradients (68 atoms, 60 k-points): 29 s on 16 vCPUs (AMD EPYC).", "r²SCAN+rVV10 single point (68 atoms, 60 k-points): 55 s on 16 vCPUs (AMD EPYC).", "Together these used 22 vCPU-minutes."]}}